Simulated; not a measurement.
{"formula": "BeZnSi2As4", "space_group": "I-4", "property": "point defect", "of": {"defect": "Si vacancy", "site": ["Si", "2b", 0, 0, 0.5]}, "method": {"name": "r²SCAN supercell at one k-point, searched from several starting structures in PBEsol, corrected for its size, and set against HSE06's band edges", "program": "VASP 6.6.1, with our DFT code for the band edges and the permittivity, and pydefect 0.10.1 for the correction", "known_error": "This sort of defect wasn't checked systematically, but donors' levels deeper than 0.1 eV were 0.4 eV from measured ones on average, and anion vacancies' 0.6 eV; formation energies were 0.5 eV off for Schottky and Frenkel pairs, nearly all in halides, and a like calculation of neutral oxygen vacancies was 0.8 eV off."}, "notes": ["The remaining notes are on the crystal's structure and ground state.", "The gap in r²SCAN is typically 20 to 30% too narrow, by our tests."], "caution": "Some of these results are doubtful; see the notes after them.", "structure": {"cell": {"a": 5.464, "c": 10.814}, "sites": [["Be", "2a", 0, 0, 0], ["Zn", "2c", 0, 0.5, 0.25], ["Si", "2b", 0, 0, 0.5], ["Si", "2d", 0, 0.5, 0.75], ["As", "8g", 0.2374, 0.248, 0.8802]], "relaxed_in": "r²SCAN", "starting_structure": "a calculated one from the Open Quantum Materials Database"}, "values": {"host_band_gap_eV": 1.76, "stable_charges": [2, 1, 0, -2, -3], "further_charges_may_be_stable": true, "transition_levels": [{"charges": "+2/+1", "above_valence_band_eV": 0.1, "below_conduction_band_eV": 1.66}, {"charges": "+1/0", "above_valence_band_eV": 0.3, "below_conduction_band_eV": 1.46}, {"charges": "0/-2", "above_valence_band_eV": 1.29, "below_conduction_band_eV": 0.47}, {"charges": "-2/-3", "above_valence_band_eV": 1.35, "below_conduction_band_eV": 0.41}], "formation_energy_with_fermi_level_at_valence_band_top_eV": {"+2": 1.72, "+1": 1.83, "0": 2.13, "-1": 3.74, "-2": 4.7, "-3": 6.05, "-4": 7.84}, "formation_energy_with_fermi_level_in_mid_gap_eV": 2.13, "growth_for_these_energies": {"favours_the_defect": "most", "chemical_potentials_from_elements_at_0_K_eV": {"Si": -0.45}, "in_equilibrium_with": ["the phases into which the crystal would decompose, in its place", "solid ZnSiAs₂ from the Materials Project", "solid ZnAs₂ from the Materials Project"]}, "opposite_growth": {"chemical_potentials_from_elements_at_0_K_eV": {"Si": 0.0}, "in_equilibrium_with": ["the phases into which the crystal would decompose, in its place", "elemental Si"], "adds_to_formation_energy_eV": 0.45}, "unpaired_electrons": {"+2": 0, "+1": 1, "0": 0, "-2": 2, "-3": 1}, "capture_of_a_carrier": {"charge_before": -2, "captures": "hole", "zero_phonon_line_eV": 0.96, "relaxation_energy_eV": 0.15, "mean_phonon_energy_meV": 34, "huang_rhys_factor": 4.4, "classical_barrier_to_nonradiative_capture_eV": 1.09, "emission_peak_if_radiative_eV": 0.81, "emission_width_at_300_K_eV": 0.22}}, "ground_state": {"method": "r²SCAN", "program": "our DFT code", "energy_above_hull_meV_per_atom": 10, "magnetic_order": "none"}, "notes_on_the_results": {"notes": ["Charges from +2 to −4 were calculated, in a supercell of 48 atoms whose images lie 10.2 Å apart. There, at one mean-value k-point, away from Γ, VASP relaxed 40 defect structures with PBEsol, and then, with r²SCAN, the best at each charge that the defect held. A relaxation stops, often at its first step in the second functional, once it is predicted to gain under 4 meV more in the first or 8 meV in the second, and that gain is counted. One that runs out of steps may have up to 50 meV left. The size correction (after Kumagai and Oba) uses a static permittivity of 11.5 to 11.7 by axis. Of two sites it is on the one that is lowest at a charge of −4, by 0.28 eV in PBEsol. Its other charges were started only there, and on another site its levels may differ.", "Aligned by the mean electrostatic potential, HSE06's valence-band top lies 0.23 eV below r²SCAN's, and its conduction-band bottom 0.12 eV above r²SCAN's, whose gap is 1.42 eV with the supercell's settings. Unless it is said below, a deep level stays put while those edges move, so its depth changes by that edge's shift.", "The level (0/−2) takes more than one electron at once (negative U), and there the charge −1 lies 0.32 eV higher.", "At a charge of −3, with one unpaired electron and 47% of the atoms' spin on two As, its 4 nearest As (at first 2.37 Å away) move about 0.15 Å inwards. At a charge of −2, with two unpaired electrons and 55% of the atoms' spin on three As, its 4 nearest As (at first 2.37 Å away) move about 0.1 Å inwards. At a charge of 0, one As atom nearby moves 2.2 Å, into the empty site, and then has 3 As at 2.48 Å. At a charge of +1, with one unpaired electron and 42% of the atoms' spin on one Si, one As atom nearby moves 2.1 Å, into the empty site, and then has 3 As at 2.47 to 2.50 Å. At a charge of +2, one As atom nearby moves 2.1 Å, into the empty site, and then has 3 As at 2.46 to 2.49 Å.", "These energies put the crystal 10 meV per atom above its competing phases of other formulas, which is within the functional's error, so it is taken as level with them, which narrows the chemical potentials' range or fixes them.", "At a charge of −2 the defect can capture a hole from the valence-band top, which frees 0.96 eV. The atoms then move, by 2.5 amu^½ Å in mass-weighted distance, and give 0.15 eV to phonons, so the emission peaks at 0.81 eV. By the forces that set off that motion, the phonons' mean energy is 34 meV, and so the Huang–Rhys factor is 4.4. That makes the band 0.17 eV wide at half its height in the cold, and 0.22 eV at 300 K. The two states' parabolas cross 1.1 eV up, which is the classical barrier to capture without light. Any error in HSE06's gap passes into these energies. This capture is at the level (−1/−2), 0.96 eV above the valence-band top and 0.80 eV below the conduction-band bottom. That isn't among the levels above, since the state at a charge of −1 misses being stable by 0.32 eV where it comes nearest. In that state, with three unpaired electrons and 63% of the atoms' spin on four As, its 4 nearest As (at first 2.37 Å away) move about 0.05 Å inwards. Stiff modes rule the phonons' mean energy, so the Huang–Rhys factor is a lower bound. In our tests in GaN, this method's emission peaks were 0.15 to 0.9 eV too low.", "At a charge of −2 or above, the vacancy's holes can bond the anions around it in many ways. So further starting structures brought those anions together, or moved one towards the empty site. The most promising new structures, if any, were also relaxed in r²SCAN, and count where it finds them clearly lower. A still lower one isn't ruled out. That near the valence-band top, and at so high a charge, (+2/+1) may not lie in the gap at all, given the error of the correction for the cell's size.", "The closed shell at a charge of −4 didn't come out stable, but may be, since in r²SCAN the size correction and the valence-band top's move to HSE06's come to over two thirds of its level's height.", "The size correction reaches 3.5 eV, so the energy at a charge of −3 and −4 is less sure. The level (+2/+1) lies inside r²SCAN's own valence band, and would leave the gap if it moved with that edge to HSE06's. The charge +1 is stable by only 0.10 eV, which is within this method's error, so it may not be stable at all. Each charge's spin was chosen at a k-point that splits degenerate levels, and in PBEsol unless another came close there, so a higher one may be the true one. At a charge of 0, +1 and +2 it has in effect become As on Si's site beside a vacancy of As. No barrier to that change was calculated, so a plain vacancy may persist, with other levels. Only the nearest neighbours are listed, so longer bonds may be left out."]}, "run_times": {"this_property": ["Our DFT code, r²SCAN single point (8 atoms, 75 k-points): 8 s on 4 vCPUs (AMD EPYC).", "Our DFT code, HSE06 single point with band energies (8 atoms, 5×5×5 k-mesh, bands at 4 k-points): 80 s on 16 vCPUs (AMD EPYC).", "Our DFT code, r²SCAN single point with band energies (8 atoms, 128 k-points, bands at 4 k-points): 11 s on 4 vCPUs (AMD EPYC).", "Our DFT code, r²SCAN DFPT Γ-point phonons, permittivity and Born charges with their ground state (8 atoms, 128 k-points, 432-point k-mesh for the density and further k-points of its own for the field's response): 55 s on 16 vCPUs (AMD EPYC).", "pydefect, finite-size charge corrections, 43 runs: 2 to 3 s each on 4 vCPUs (AMD EPYC), summing to 1.8 min.", "Its runs, timed or not, include those on the perfect crystal, and any on an element, but not those behind its hull of competing phases."]}}